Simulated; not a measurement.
{"formula": "V4AlC2As", "space_group": "P-6m2", "property": "orbital make-up of the electronic states", "method": {"name": "r²SCAN, with Löwdin's projections of the states", "program": "our DFT code", "known_error": "In our tests on 61 crystals, our DFT code and VASP agreed within 0.05 eV on a centre and 1 point on a share nine times in ten, but another choice of orbitals often changes a share by 10 to 60% of itself, and typically moves a centre by 0.1 eV, or by 0.3 for an early metal's d and 0.7 for a metal's p."}, "notes": ["Our DFT code projects the states on free atoms' orbitals, made orthogonal by Löwdin's method, and our own script averages over energy, so counts and shares are approximate.", "A shell's centre is the mean energy of the middle 80% of its filled states, over all its element's atoms, and its marks are the means around their 10% and 90% points. Its count includes its share of the bonds, so a formally empty shell has one too.", "Energies are from the Fermi level, and states are counted down to −17 eV. A shell may have gaps between its marks, so its centre is a mean and needn't be a level. Weight in a distant band can pull a mark far out, and the centre too.", "Densities of states are of both spins, and are converged to about 5%, except beside narrow peaks and in dips. Those at the Fermi level are averaged over about 0.1 eV, so beside a steep edge they take in its tail.", "The rest of the states lies in shells that aren't named, such as most elements' outer s, or in no orbital, as between the atoms. Most metals' empty p shells aren't projected on, so their neighbours' counts and shares take in part of that weight."], "values": {"filled_shells": {"V 3d": {"electrons_per_atom": 3.9, "centre_eV": -2.8, "lower_mark_eV": -6.8, "upper_mark_eV": -0.5}, "Al 3p": {"electrons_per_atom": 2.3, "centre_eV": -3.31, "lower_mark_eV": -7.2, "upper_mark_eV": -1.5}, "C 2p": {"electrons_per_atom": 3.3, "centre_eV": -4.66, "lower_mark_eV": -6.3, "upper_mark_eV": -3.5}, "As 4s": {"electrons_per_atom": 1.6, "centre_eV": -12.26, "lower_mark_eV": -14.5, "upper_mark_eV": -8.1}, "As 4p": {"electrons_per_atom": 3.6, "centre_eV": -4.64, "lower_mark_eV": null, "upper_mark_eV": -1.6}}, "states_at_the_fermi_level_per_eV_per_atom": 0.49, "mean_states_per_eV_per_atom_in_ranges_from_the_fermi_level": {"−1.5 to 0 eV": 0.47, "−0.3 to 0 eV": 0.42, "0 to 0.3 eV": 0.67, "0 to 1.5 eV": 0.93}, "shares_at_the_fermi_level_percent": {"V 3d": 87, "C 2p": 3, "Al 3p": 3, "As 4p": 2, "As 4s": 1, "the rest": 3}, "states_at_the_fermi_level_per_eV_per_atom_of_its_element": {"V 3d": 0.86, "Al 3p": 0.12, "C 2p": 0.064, "As 4s": 0.057, "As 4p": 0.089}}, "structure": {"cell": {"a": 2.996, "c": 12.183}, "sites": [["V", "2g", 0, 0, 0.3514], ["V", "2h", "1/3", "2/3", 0.1744], ["Al", "1a", 0, 0, 0], ["C", "2i", "2/3", "1/3", 0.2604], ["As", "1d", "1/3", "2/3", 0.5]], "relaxed_in": "r²SCAN", "starting_structure": "a calculated one from the Open Quantum Materials Database"}, "ground_state": {"method": "r²SCAN", "program": "our DFT code", "energy_above_hull_meV_per_atom": 52, "magnetic_order": "none"}, "notes_on_the_results": {"notes": ["Part of As 4p lies far down, among the s bands, which pull its lower mark down to −8.1 eV, so that isn't given as a value.", "Within 1.5 eV of the Fermi level the density of states, per eV and atom and averaged over about 0.1 eV, is highest (1.49) at +1.35 eV. Within 1.5 eV of the Fermi level it is lowest (0.38) at the lower end of that range."]}, "run_times": {"this_property": ["Our DFT code, r²SCAN single point with density of states (8 atoms, 588 k-points, 3,750-point k-mesh for the density of states): 32 s on 4 vCPUs (AMD EPYC)."]}}